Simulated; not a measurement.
{"formula": "C2H8BiGeNS4", "space_group": "P2_1", "property": "pair of antisites", "of": {"defect": "Bi and Ge on each other's sites", "charge": 0}, "method": {"name": "r²SCAN+rVV10 supercell, relaxed in a fixed cell", "program": "dft", "known_error": "It wasn't checked against measurement; in our tests larger cells changed it by up to 0.52 eV, and may change it by more where the two atoms aren't neighbours or leave their sites."}, "notes": ["Only the neutral defect was calculated, though in a crystal with a gap a charged one may cost less.", "The values leave out spin–orbit coupling.", "The remaining notes are on the crystal's structure and ground state.", "Without spin–orbit coupling, the gap in r²SCAN+rVV10 of a compound of Pb, Bi or Po can be far wider than the real one, as it is in PbTe and Bi₂Te₃.", "With spin–orbit coupling a gap in r²SCAN+rVV10 is usually too narrow, so it needn't be nearer the real one than the gap without."], "structure": {"cell": {"a": 6.663, "b": 6.853, "c": 10.616, "beta": 106.26}, "sites": [["N", "2a", 0.1873, -0.0084, 0.3591], ["H", "2a", -0.0143, 0.1968, 0.4054], ["H", "2a", 0.033, 0.4556, 0.5349], ["H", "2a", 0.1404, 0.5113, 0.7052], ["H", "2a", 0.1743, 0.8492, 0.3222], ["H", "2a", 0.2176, 0.0811, 0.2882], ["H", "2a", 0.3656, 0.1456, 0.5241], ["H", "2a", 0.3506, 0.8899, 0.5471], ["H", "2a", 0.5104, -0.0158, 0.4507], ["Bi", "2a", 0.2644, 0.0789, 0.958], ["Ge", "2a", 0.2843, 0.5006, 0.1564], ["C", "2a", 0.0152, 0.5421, 0.617], ["C", "2a", 0.3664, 1.0033, 0.4786], ["S", "2a", 0.073, 0.5396, 0.2798], ["S", "2a", 0.0939, 0.4411, 0.9493], ["S", "2a", 0.4827, 0.2393, 0.1978], ["S", "2a", 0.4888, 0.7587, 0.1698]], "relaxed_in": "r²SCAN+rVV10", "starting_structure": "a calculated one from the Materials Project"}, "values": {"energy_to_exchange_two_nearby_atoms_eV": null}, "ground_state": {"method": "r²SCAN+rVV10", "program": "dft", "energy_above_hull_meV_per_atom": 24, "magnetic_order": "none"}, "notes_on_the_results": {"notes": ["Its energy isn't settled. Of the 83 atoms over 5.0 Å away, it moves 2 by more than the 0.5 Å that is allowed. The largest such move is H's 0.56 Å, so the supercell may be too small for it, or the crystal unstable. In a supercell of 136 atoms that repeats every 12.8 Å, the calculation gave 3.14 eV for the exchange of Bi–Ge (3.56 Å). The swap is set against the supercell relaxed without it, which lies 0.03 eV under the undistorted crystal. A lone swap's energy in this crystal may be very different, so nothing here counts as a value. A learned potential (PET-OMat) finds the crystal itself ready to distort, as DFT does, so DFT started from the undistorted crystal. Other minima weren't looked for, and one may be lower."]}, "run_times": {"this_property": ["The learned potential PET-OMat, relaxations of a supercell with an antisite pair (136 atoms, 2 defect positions): 3.1 min on 16 vCPUs (AMD EPYC).", "r²SCAN+rVV10 relaxation in a fixed cell, 3 runs (136 atoms, 4 k-points): from 54 s (9 steps) to 77 s (13 steps) on 16 vCPUs (AMD EPYC), summing to 3.4 min.", "r²SCAN+rVV10 single point, 8 runs: from 14 s (34 atoms, 48 k-points) to 2.3 min (136 atoms, 4 k-points, spin-polarised) on 16 vCPUs, summing to 6.9 min.", "r²SCAN+rVV10 single point (34 atoms, 16 k-points): 18 s on 4 vCPUs (AMD EPYC).", "Together these used 3.6 vCPU-hours.", "Its runs, timed or not, include those on the perfect crystal."]}}